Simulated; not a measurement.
{"formula": "Li2DyIO6", "space_group": "R-3", "property": "relaxed structure and formation energy", "method": {"name": "r²SCAN", "program": "our DFT code", "known_error": "On compounds of trivalent lanthanides with 4f in the core in our tests, it missed measured volumes by 1.5% and five formation enthalpies by 0.1 eV per atom on average. Its competing phases and elements may have used any of our builds. Put on one zero, their energies agreed within 0.13 meV per atom in nine of ten, but about one magnetic run in fifty ended in another state."}, "notes": ["A learned potential took the relaxation's first steps, and DFT finished it. No distortion of lower symmetry was looked for, except any that an order of spins or orbitals brings, so the crystal may be unstable against one.", "The values with spin–orbit coupling rest on a further run, with no atom moved. All the others leave it out.", "The hull is built from a list of measured and predicted phases of these elements, in the same method. Most of those were relaxed by a learned potential and then loosely by DFT, which in a few left the potential's cell as it was.", "Our list of phases has no other structure of this formula, so none was compared.", "Dy is calculated as trivalent, with its 4f electrons held in the core, so their moment and levels are left out. Its PAW file is pslibrary's, regenerated with an added f projector that was set by agreement with VASP.", "Holding 4f in the core leaves false steps in formation energy from one lanthanide to the next. In our tests against measurement, and relative to La₂O₃, the sesquioxides in plain r²SCAN are bound too weakly by 0.4 eV for each Pr, 0.25 for Nd and 0.1 for Sm, and too strongly by up to 0.1 for Tb to Er and 0.2 for Tm. Gd's and Lu's, with 4f in the valence, are 0.15 and 0.2 too weak on that scale. The steps are smaller in alloys. The energy above the hull mostly cancels these steps. A frozen 4f shell overstates the lanthanides' contraction. In our r²SCAN tests against measured cells, insulators' volumes were typically 2% too large with Pr or Nd and 1 to 2% too small with Dy to Tm, against 0.5% too large with Y, La or Lu.", "The gap in r²SCAN is usually too narrow, but the 4f levels that are left out, above all Pr's and Tb's, can really lie inside a wide gap, and make the real one narrower still.", "Its values with spin–orbit coupling are our DFT code's without it, plus the changes that VASP finds in r²SCAN, since our DFT code can't add it with our PAW files that hold 4f electrons in the core."], "values": {"formation_energy_eV_per_atom": -1.919, "energy_above_hull_meV_per_atom": 0, "band_gap_eV": 3.69, "gap_is_direct": false, "least_direct_gap_eV": 3.89, "density_g_per_cm3": 5.75, "volume_Å3_per_atom": 11.54, "magnetic_order_without_4f_moments": "none", "formation_energy_with_spin_orbit_eV_per_atom": -1.909, "band_gap_with_spin_orbit_eV": 3.69, "least_direct_gap_with_spin_orbit_eV": 3.89, "dimensions_of_bonding": 3, "is_polar": false, "nearest_neighbours_Å": {"I–O": 1.88, "Li–O": 1.96, "Dy–O": 2.26}, "neighbours": {"Li": "6 O (3 at 1.96 and 3 at 2.33 Å) [LiO₆ octahedron, uneven bonds, angles 75 to 112°]", "Dy": "6 O at 2.26 Å [DyO₆ octahedron, angles 83 to 97°]", "I": "6 O at 1.88 Å [IO₆ octahedron]", "O": "1 I at 1.88 Å, 2 Li at 1.96 and 2.33 Å and 1 Dy at 2.26 Å"}, "shortest_distances_of_other_pairs_Å": {"Li–Dy": 3.02, "Li–Li": 3.13}, "lowest_mixture_of_other_formulas": [{"formula": "Li5IO6", "space_group": "P3_112", "share_of_atoms": 0.48, "formation_energy_eV_per_atom": -1.684, "structure_is_from": "the Materials Project"}, {"formula": "DyO(IO3)", "space_group": "Pca2_1", "share_of_atoms": 0.312, "formation_energy_eV_per_atom": -1.897, "structure_is_by_analogy": true}, {"formula": "Dy6IO12", "space_group": "R-3", "share_of_atoms": 0.152, "formation_energy_eV_per_atom": -3.202, "structure_is_from": "Alexandria"}, {"formula": "O2", "space_group": "C2/m", "share_of_atoms": 0.056, "formation_energy_eV_per_atom": -0.028, "structure_is_from": "the Materials Project"}], "energy_above_that_mixture_meV_per_atom": -31}, "structure": {"cell": {"a": 5.138, "c": 15.142}, "sites": [["Li", "6c", 0, 0, 0.1995], ["Dy", "3a", 0, 0, 0], ["I", "3b", 0, 0, 0.5], ["O", "18f", 0.0225, 0.3769, 0.2369]], "relaxed_in": "r²SCAN", "before_relaxation": {"source": "a calculated one from the Alexandria database", "space_group": "R-3", "cell": {"a": 5.212, "c": 15.254}, "sites": [["Li", "6c", 0, 0, 0.1993], ["Dy", "3a", 0, 0, 0], ["I", "3b", 0, 0, 0.5], ["O", "18f", 0.0211, 0.379, 0.2371]]}}, "notes_on_the_results": {"notes": ["Through its 6 O, Li shares a face with 1 Dy, edges with 3 Li and 3 I, and corners with 3 Dy. Through its 6 O, Dy shares faces with 2 Li, and corners with 6 Li and 6 I. Through its 6 O, I shares edges with 6 Li, and corners with 6 Dy.", "The formation energy is relative to bcc Li, hcp Dy (taken without spin, though weak 5d moments would lower that metal by about 20 meV per atom in r²SCAN with 4f frozen), solid I₂ and O₂ molecules.", "The relaxed crystal is itself among the listed phases, one from Alexandria.", "No moments survive from a start with parallel spins.", "The band gap is indirect, from the zone-boundary point k = (0.5, 0, 0.5) to the zone-boundary point k = (0, 0.5, 1). The least direct gap lies at the zone-boundary point k = (0, 0.5, 1). Here k is in the reciprocal axes of the conventional cell.", "In VASP's r²SCAN, the gap with spin–orbit coupling is 3.65 eV, against 3.66 eV without it."]}, "run_times": {"relaxation_and_ground_state": ["The learned potential PET-OMat, first guess at the structure, which DFT may not use (10 atoms): 12 s on 4 vCPUs (AMD EPYC).", "Our DFT code, r²SCAN single point, 2 runs (10 atoms): 15 s (98 k-points, spin-polarised) and 18 s (432 k-points) on 4 vCPUs (Intel Xeon).", "Our DFT code, r²SCAN relaxation (10 atoms, 98 k-points, 6 steps): 14 s on 4 vCPUs (Intel Xeon).", "Our DFT code, r²SCAN single point with band energies, 3 runs (10 atoms, 98 k-points): from 11 s (bands at 29 k-points) to 12 s (bands at 91 k-points) on 4 vCPUs (Intel Xeon), summing to 34 s."]}}